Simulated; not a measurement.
{"formula": "Ca2Pt2O7", "space_group": "Fd-3m", "property": "optical response and colour of a metal", "method": {"name": "r²SCAN", "program": "dft", "known_error": "In our tests on 21 metals, its reflectance near 633 nm missed the measured one by 4 percentage points in the median, but by 19 to 28 in copper, TiN and AuAl₂, and in an earlier test by 38 in VN."}, "notes": ["The spectrum is that of independent particles, without local fields or spin–orbit coupling. The free electrons' damping isn't calculated, but taken as 0.1 eV. The transitions between bands are smeared by 0.1 eV, and their lifetimes, which would smooth peaks and dips, are left out.", "A reflectance is a flat surface's at normal incidence, and the colour is that of its mirror reflection in daylight. They and ε are means over polarisations. The film is free-standing and has that mean ε, and the sunlight is AM1.5G. The sphere is far smaller than the wavelength, and a value for a range is a mean over photon energy.", "These are the figures of the magnetic order that is given, and can change much with that order. The plasma energy and colour can be far off if the moments are false.", "The lowest plasmon is taken as the first energy at which ε₁ rises through zero with an ε₂ under 2, or under 5 if that zero is sharp.", "The remaining notes are on the crystal's structure and ground state.", "Without a U, r²SCAN can turn an insulating oxide or halide with moments into a metal.", "The magnetic orders were compared without spin–orbit coupling, which is strong on Pt, and can change which is lowest.", "r²SCAN can give a metal moments that are too large, or that the real one lacks, and can choose the wrong order."], "caution": "The crystal's structure or ground state is in some doubt; see the notes after the results.", "values": {"unscreened_plasma_energy_of_free_electrons_eV": 1.41, "lowest_plasmon_eV": null, "interband_onset_eV": null, "reflectance_percent": {"450 nm": 24, "550 nm": 17, "633 nm": 14, "650 nm": 13}, "permittivity_at_633_nm": {"ε1": 4.8, "ε2": 0.88}, "interband_ε2": {"0.5 eV": 30, "0.75 eV": 14, "1 eV": 4.4, "1.25 eV": 2.6, "1.5 eV": 1.3, "2 eV": 0.9, "3 eV": 2.8, "5 eV": 6.5}, "colour_CIELAB": {"L*": 49, "a*": 0, "b*": -11, "C*": 11}, "sunlight_absorbed_by_an_opaque_piece_percent": 73, "daylight_through_a_10_nm_film_percent": 83, "absorption_of_a_small_sphere_in_water_um2_per_um3": {"400 to 700 nm": 3.3, "700 to 1350 nm": 15}, "mean_interband_ε2_from_800_to_2500_nm": 9.4}, "structure": {"origin_choice": 2, "cell": {"a": 10.218}, "sites": [["Ca", "16c", 0, 0, 0], ["Pt", "16d", 0.5, 0.5, 0.5], ["O", "8a", 0.125, 0.125, 0.125], ["O", "48f", 0.4213, 0.125, 0.125]], "relaxed_in": "r²SCAN", "starting_structure": "a calculated one from the Alexandria database"}, "ground_state": {"method": "r²SCAN", "program": "dft", "energy_above_hull_meV_per_atom": 39, "magnetic_order": "ferromagnetic"}, "notes_on_the_results": {"notes": ["The mean ε₁ first rises through zero at 1.31 eV, but with an ε₂ of 2.2 that is too damped to count as a plasmon. With such a loss a zero counts only if its width is under a fifth of its energy, and this one's width is 0.42 eV. The mean ε has no plasmon up to 24 eV.", "Up to 8 eV, the mean ε₂ of the transitions between bands has a local peak of 9.5 at 3.8 eV. It is already over 1 at 0.3 eV, the lowest energy that is looked at, so no onset is given. But it falls under 1 higher up. Counting only energies below 5 eV, it stays there longest from 1.64 eV, and that stretch ends at 2.08 eV.", "Between 0.5 and 5 eV, a small sphere of it in water absorbs with its most prominent peak at 1.10 eV, where its cross-section for each volume is 30 μm² per μm³ and ε is −2.5 + 3.7i. By 5 eV that cross-section has risen further, to 58. The sphere's plasmon needs ε₁ near −3.5 and a small ε₂.", "The remaining notes are on the crystal's structure and ground state.", "The Pt ions lie on a symmetry axis and, by a rough count from the net moment, may have their d level partly filled. Uniform strains that split it led to no clearly lower state, but no run started from a Jahn–Teller distortion that alternates from ion to ion. So r²SCAN could have missed a gap that needs such a distortion, or an order of the orbitals or charges."]}, "run_times": {"this_property": ["r²SCAN single point with independent-particle optics (22 atoms, 432 k-points, 226 bands, k·p interpolation between the k-points, spin-polarised): 60 s on 16 vCPUs (AMD EPYC)."]}}